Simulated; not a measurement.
{"formula": "MgPo", "space_group": "F-43m", "property": "refractive index and optical absorption", "method": {"name": "r²SCAN+rVV10 by independent particles, moved to HSE06's gap, without excitons, local fields, phonons or spin–orbit coupling", "program": "dft", "known_error": "In our test on PbTe, whose gap spin–orbit coupling nearly closes, this method falsely made it a solar cell of 28% efficiency."}, "notes": ["The onsets share the error of HSE06's gap. We have no test against measurement on compounds of Po or At, and in our tests on 56 of Tl, Pb or Bi, HSE06 without spin–orbit coupling missed the measured gap by 0.5 eV on average, and was usually too wide.", "The remaining notes are on the crystal's structure and ground state.", "Nearly all the compounds of Po from which the hull is built are copies of like elements' compounds, so a missing competing phase is likelier than usual.", "Without spin–orbit coupling, the gap in r²SCAN+rVV10 of a compound of Pb, Bi or Po can be far wider than the real one, as it is in PbTe and Bi₂Te₃.", "With spin–orbit coupling a gap in r²SCAN+rVV10 is usually too narrow, so it needn't be nearer the real one than the gap without."], "caution": "Some of these results are doubtful; see the notes after them.", "structure": {"cell": {"a": 6.626}, "sites": [["Mg", "4a", 0, 0, 0], ["Po", "4c", 0.25, 0.25, 0.25]], "relaxed_in": "r²SCAN+rVV10", "starting_structure": "a guess, made by putting other elements into another crystal's structure, with its cell estimated from like compounds, by learned potentials and a fit to DFT's volumes"}, "values": {"refractive_index_at_long_wavelengths": 2.5, "electronic_permittivity": 6.26, "refractive_index_at_589_nm": 2.82, "abbe_number": null, "onset_of_direct_absorption_at_1_per_μm_eV": 1.91, "onset_above_band_gap_eV": 0.03, "onset_of_direct_absorption_at_10_per_μm_eV": 3.2, "direct_absorption_at_589_nm_per_μm": 3.0, "efficiency_of_an_ideal_solar_cell_0.5_μm_thick_by_direct_absorption_percent": 23.7}, "ground_state": {"method": "r²SCAN+rVV10", "program": "dft", "energy_above_hull_meV_per_atom": 0, "magnetic_order": "none"}, "notes_on_the_results": {"notes": ["Spin–orbit coupling takes much of HSE06's gap, so this spectrum, which lacks it, may be far from the real one.", "Every transition is moved up by 0.14 eV, which makes the least direct gap 1.88 eV, as in HSE06. That is also its band gap.", "The transition across r²SCAN+rVV10's least direct gap, at Γ, is allowed: its Kane energy 2|p|²/m is 13.93 eV, as a mean over polarisations. That is summed over the 3 transitions within about 0.03 eV of the lowest.", "Up to 9 eV, the mean ε₂, smoothed by 0.1 eV, has peaks of 19 at 4.8 eV and 9.0 at 6.4 eV.", "Light of 589 nm lies above the direct gap, so the index there is the real part of a complex one, which we haven't tested and which can change fast with the wavelength. The index rises by 0.0722 from 656 to 486 nm, for an Abbe number of 25.3, which doesn't count, since the crystal absorbs at or near those wavelengths.", "Sunlight (AM1.5G) offers 17.6 mA/cm² above the band gap of 1.88 eV, of which a film 500 nm thick on a mirror, with no reflection at its front, absorbs 16.3. With only the radiative loss of a perfect absorber with that gap, a film's efficiency would be 23.7%.", "Spin–orbit coupling, which is left out, narrows the least direct gap by 0.81 eV, and may move the onsets by as much. The absorption at 589 nm could then be much stronger. A solar cell's efficiency could be far from this one."]}, "run_times": {"this_property": ["HSE06 single point with band energies (2 atoms, 5×5×5 k-mesh, bands at 1 k-point): 7 s on 16 vCPUs (AMD EPYC).", "r²SCAN+rVV10 single point with independent-particle optics, 2 runs (2 atoms, 6×6×6 k-mesh): 7 s (1 k-point for the optics, 6 empty bands) and 10 s (14 empty bands, k·p interpolation between the k-points) on 4 vCPUs (Intel Xeon).", "Together these used 3.0 vCPU-minutes."]}}